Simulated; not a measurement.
{"material": "amorphous La₀.₆Ba₀.₄O₁.₃ on 4H-SiC", "family": "amorphous insulators on GaN and silicon carbide", "design": {"channel": "4H-SiC", "host": "La", "guest": "Ba", "share": 0.4, "nitrogen": 0}, "what": "one periodic stack of amorphous La₀.₆Ba₀.₄O₁.₃ and 4H-SiC(0001), with two interfaces", "formula": "Ba15La22C120H24O60Si120", "method": "Quenched from the melt with the learned potential PET-MAD, and partly relaxed in r²SCAN with the channel's inner planes held. The barriers use this stack's line-up, HSE06 edges for the channel, and dielectric-dependent PBE0 edges for the vibrating glass. The channel is two mirrored halves, whose backs are capped with hydrogen and face each other across a gap.", "check_against_measurements": {"summary": "Barriers for holes were compared with 18 photoemission values from three groups, mostly of simple oxides on GaN. A change of insulator within one group's values was 0.63 eV off, against 1.03 eV for predicting no change, but among the metal oxides alone it was hardly better than predicting no change. Barriers for electrons failed the same check (1.6 eV off, no better than no change), and oxynitrides, the interface's own dipole and the other properties are unchecked.", "properties": {"barrier for holes": {"bar": "missed, with an error in a change of 0.63 eV, where 0.5 was allowed and predicting no change gives 1.03", "least_change_taken_as_resolved": "0.65 eV"}}, "failed": {"barrier for electrons": "an error in a change of 1.63 eV, against a bar of 0.50 and 1.60 for predicting no change"}}, "caveats": ["The hybrid's gaps of these glasses can miss those of real films by about 2 eV either way. Silica's is 9.9 eV against a measured 8.9 (Afanas'ev and Stesmans, 2000), and MgO's barriers on GaN are 2.3 eV for holes and 0.1 for electrons, against a measured 1.2 and 2.8 (Supardan and colleagues, 2019)."], "caution": "Some of these results are doubtful; see the notes after them.", "quench_ps": 13.8, "barriers_ev": {"electrons": -0.513, "holes": 1.888}, "r2scan_gap_at_one_k_point_ev": 1.534, "largest_force_left_ev_angstrom": 0.212, "structure_from_learned_potential": {"lattice_angstrom": [[9.228, 5.328, 0.0], [-9.228, 5.328, 0.0], [0.0, 0.0, 49.838]], "sites_fractional": [["Si", 0.0012, 0.5021, 0.5518], ["Si", 0.1738, 0.8368, 0.5501], ["Si", 0.9999, 0.9973, 0.5394], ["Si", 0.1625, 0.3321, 0.5501], ["Si", 0.3318, 0.662, 0.551], ["Si", 0.3267, 0.1654, 0.5508], ["Si", 0.4967, 0.496, 0.5507], ["Si", 0.6713, 0.8292, 0.5508], ["Si", 0.5043, 0.0006, 0.5505], ["Si", 0.6652, 0.3336, 0.5525], ["Si", 0.8358, 0.6656, 0.5517], ["Si", 0.8362, 0.1634, 0.5504], ["C", 0.168, 0.667, 0.5378], ["C", 0.337, 0.0033, 0.5376], ["C", 0.1648, 0.1676, 0.5359], ["C", 0.3311, 0.4966, 0.5374], ["C", 0.5023, 0.8307, 0.5384], ["C", 0.4973, 0.3299, 0.5383], ["C", 0.6676, 0.6627, 0.538], ["C", 0.8317, 0.9966, 0.536], ["C", 0.6701, 0.1682, 0.5384], ["C", 0.8332, 0.4993, 0.5385], ["C", 0.0021, 0.8305, 0.5371], ["C", 0.9986, 0.3339, 0.5377], ["Si", 0.1671, 0.6665, 0.4999], ["Si", 0.3348, 0.0009, 0.4997], ["Si", 0.1676, 0.1682, 0.4981], ["Si", 0.3329, 0.4998, 0.4997], ["Si", 0.5, 0.8323, 0.5001], ["Si", 0.5, 0.3326, 0.5001], ["Si", 0.6663, 0.6652, 0.5], ["Si", 0.8317, 0.9995, 0.4982], ["Si", 0.6674, 0.1678, 0.5001], ["Si", 0.8327, 0.4993, 0.5003], ["Si", 0.0001, 0.8313, 0.4986], ["Si", 0.9995, 0.3343, 0.4998], ["C", 0.1667, 0.5, 0.4868], ["C", 0.3333, 0.8333, 0.4868], ["C", 0.1667, 1.0, 0.4868], ["C", 0.3333, 0.3333, 0.4868], ["C", 0.5, 0.6667, 0.4868], ["C", 0.5, 0.1667, 0.4868], ["C", 0.6667, 0.5, 0.4868], ["C", 0.8333, 0.8333, 0.4868], ["C", 0.6667, 1.0, 0.4868], ["C", 0.8333, 0.3333, 0.4868], ["C", 0.0, 0.6667, 0.4868], ["C", 0.0, 0.1667, 0.4868], ["Si", 0.1667, 0.5, 0.4488], ["Si", 0.3333, 0.8333, 0.4488], ["Si", 0.1667, 1.0, 0.4488], ["Si", 0.3333, 0.3333, 0.4488], ["Si", 0.5, 0.6667, 0.4488], ["Si", 0.5, 0.1667, 0.4488], ["Si", 0.6667, 0.5, 0.4488], ["Si", 0.8333, 0.8333, 0.4488], ["Si", 0.6667, 1.0, 0.4488], ["Si", 0.8333, 0.3333, 0.4488], ["Si", 0.0, 0.6667, 0.4488], ["Si", 0.0, 0.1667, 0.4488], ["C", 0.1667, 0.6667, 0.4362], ["C", 0.3333, 0.0, 0.4362], ["C", 0.1667, 0.1667, 0.4362], ["C", 0.3333, 0.5, 0.4362], ["C", 0.5, 0.8333, 0.4362], ["C", 0.5, 0.3333, 0.4362], ["C", 0.6667, 0.6667, 0.4362], ["C", 0.8333, 0.0, 0.4362], ["C", 0.6667, 0.1667, 0.4362], ["C", 0.8333, 0.5, 0.4362], ["C", 0.0, 0.8333, 0.4362], ["C", 0.0, 0.3333, 0.4362], ["Si", 0.1667, 0.6667, 0.3983], ["Si", 0.3333, 0.0, 0.3983], ["Si", 0.1667, 0.1667, 0.3983], ["Si", 0.3333, 0.5, 0.3983], ["Si", 0.5, 0.8333, 0.3983], ["Si", 0.5, 0.3333, 0.3983], ["Si", 0.6667, 0.6667, 0.3983], ["Si", 0.8333, 0.0, 0.3983], ["Si", 0.6667, 0.1667, 0.3983], ["Si", 0.8333, 0.5, 0.3983], ["Si", 0.0, 0.8333, 0.3983], ["Si", 0.0, 0.3333, 0.3983], ["C", 1.0, 0.5, 0.3858], ["C", 0.1667, 0.8333, 0.3858], ["C", 0.0, 0.0, 0.3858], ["C", 0.1667, 0.3333, 0.3858], ["C", 0.3333, 0.6667, 0.3858], ["C", 0.3333, 0.1667, 0.3858], ["C", 0.5, 0.5, 0.3858], ["C", 0.6667, 0.8333, 0.3858], ["C", 0.5, 1.0, 0.3858], ["C", 0.6667, 0.3333, 0.3858], ["C", 0.8333, 0.6667, 0.3858], ["C", 0.8333, 0.1667, 0.3858], ["Si", 1.0, 0.5, 0.3478], ["Si", 0.1667, 0.8333, 0.3478], ["Si", 0.0, 0.0, 0.3478], ["Si", 0.1667, 0.3333, 0.3478], ["Si", 0.3333, 0.6667, 0.3478], ["Si", 0.3333, 0.1667, 0.3478], ["Si", 0.5, 0.5, 0.3478], ["Si", 0.6667, 0.8333, 0.3478], ["Si", 0.5, 1.0, 0.3478], ["Si", 0.6667, 0.3333, 0.3478], ["Si", 0.8333, 0.6667, 0.3478], ["Si", 0.8333, 0.1667, 0.3478], ["C", 0.1667, 0.6667, 0.3351], ["C", 0.3333, 0.0, 0.3351], ["C", 0.1667, 0.1667, 0.3351], ["C", 0.3333, 0.5, 0.3351], ["C", 0.5, 0.8333, 0.3351], ["C", 0.5, 0.3333, 0.3351], ["C", 0.6667, 0.6667, 0.3351], ["C", 0.8333, 0.0, 0.3351], ["C", 0.6667, 0.1667, 0.3351], ["C", 0.8333, 0.5, 0.3351], ["C", 0.0, 0.8333, 0.3351], ["C", 0.0, 0.3333, 0.3351], ["H", 0.1667, 0.6667, 0.3137], ["H", 0.3333, 0.0, 0.3137], ["H", 0.1667, 0.1667, 0.3137], ["H", 0.3333, 0.5, 0.3137], ["H", 0.5, 0.8333, 0.3137], ["H", 0.5, 0.3333, 0.3137], ["H", 0.6667, 0.6667, 0.3137], ["H", 0.8333, 0.0, 0.3137], ["H", 0.6667, 0.1667, 0.3137], ["H", 0.8333, 0.5, 0.3137], ["H", 0.0, 0.8333, 0.3137], ["H", 0.0, 0.3333, 0.3137], ["Si", 0.0046, 0.5108, 0.9997], ["Si", 0.1707, 0.8378, 0.9995], ["Si", 0.994, 0.9921, 0.999], ["Si", 0.1666, 0.3388, 0.9979], ["Si", 0.3346, 0.6732, 0.9991], ["Si", 0.3406, 0.1676, 0.9971], ["Si", 0.4956, 0.5041, 0.9985], ["Si", 0.6663, 0.8332, 0.0044], ["Si", 0.5098, 0.0031, 0.9997], ["Si", 0.6774, 0.3329, 0.0001], ["Si", 0.8249, 0.6604, 0.0005], ["Si", 0.836, 0.1663, 0.0001], ["C", 0.1707, 0.6728, 0.0129], ["C", 0.3394, 0.0032, 0.0119], ["C", 0.1671, 0.1663, 0.0096], ["C", 0.3311, 0.5028, 0.0121], ["C", 0.5003, 0.8344, 0.0135], ["C", 0.5046, 0.3372, 0.0105], ["C", 0.6626, 0.6652, 0.0135], ["C", 0.8351, 0.0005, 0.0135], ["C", 0.671, 0.1661, 0.0136], ["C", 0.8357, 0.5019, 0.0136], ["C", 0.9984, 0.83, 0.0122], ["C", 0.0008, 0.3374, 0.0117], ["Si", 0.1673, 0.6677, 0.0504], ["Si", 0.3346, 0.0009, 0.0499], ["Si", 0.167, 0.1667, 0.0491], ["Si", 0.3325, 0.5002, 0.05], ["Si", 0.4996, 0.8333, 0.0511], ["Si", 0.5005, 0.3339, 0.0494], ["Si", 0.6656, 0.6659, 0.0511], ["Si", 0.8338, 0.0002, 0.0511], ["Si", 0.6673, 0.1666, 0.0508], ["Si", 0.834, 0.5003, 0.0507], ["Si", 0.0, 0.8327, 0.0501], ["Si", 0.0003, 0.3344, 0.0499], ["C", 0.1667, 0.5, 0.063], ["C", 0.3333, 0.8333, 0.063], ["C", 0.1667, 1.0, 0.063], ["C", 0.3333, 0.3333, 0.063], ["C", 0.5, 0.6667, 0.063], ["C", 0.5, 0.1667, 0.063], ["C", 0.6667, 0.5, 0.063], ["C", 0.8333, 0.8333, 0.063], ["C", 0.6667, 1.0, 0.063], ["C", 0.8333, 0.3333, 0.063], ["C", 0.0, 0.6667, 0.063], ["C", 0.0, 0.1667, 0.063], ["Si", 0.1667, 0.5, 0.101], ["Si", 0.3333, 0.8333, 0.101], ["Si", 0.1667, 1.0, 0.101], ["Si", 0.3333, 0.3333, 0.101], ["Si", 0.5, 0.6667, 0.101], ["Si", 0.5, 0.1667, 0.101], ["Si", 0.6667, 0.5, 0.101], ["Si", 0.8333, 0.8333, 0.101], ["Si", 0.6667, 1.0, 0.101], ["Si", 0.8333, 0.3333, 0.101], ["Si", 0.0, 0.6667, 0.101], ["Si", 0.0, 0.1667, 0.101], ["C", 0.1667, 0.6667, 0.1137], ["C", 0.3333, 0.0, 0.1137], ["C", 0.1667, 0.1667, 0.1137], ["C", 0.3333, 0.5, 0.1137], ["C", 0.5, 0.8333, 0.1137], ["C", 0.5, 0.3333, 0.1137], ["C", 0.6667, 0.6667, 0.1137], ["C", 0.8333, 0.0, 0.1137], ["C", 0.6667, 0.1667, 0.1137], ["C", 0.8333, 0.5, 0.1137], ["C", 0.0, 0.8333, 0.1137], ["C", 0.0, 0.3333, 0.1137], ["Si", 0.1667, 0.6667, 0.1516], ["Si", 0.3333, 0.0, 0.1516], ["Si", 0.1667, 0.1667, 0.1516], ["Si", 0.3333, 0.5, 0.1516], ["Si", 0.5, 0.8333, 0.1516], ["Si", 0.5, 0.3333, 0.1516], ["Si", 0.6667, 0.6667, 0.1516], ["Si", 0.8333, 0.0, 0.1516], ["Si", 0.6667, 0.1667, 0.1516], ["Si", 0.8333, 0.5, 0.1516], ["Si", 0.0, 0.8333, 0.1516], ["Si", 0.0, 0.3333, 0.1516], ["C", 1.0, 0.5, 0.1641], ["C", 0.1667, 0.8333, 0.1641], ["C", 0.0, 0.0, 0.1641], ["C", 0.1667, 0.3333, 0.1641], ["C", 0.3333, 0.6667, 0.1641], ["C", 0.3333, 0.1667, 0.1641], ["C", 0.5, 0.5, 0.1641], ["C", 0.6667, 0.8333, 0.1641], ["C", 0.5, 1.0, 0.1641], ["C", 0.6667, 0.3333, 0.1641], ["C", 0.8333, 0.6667, 0.1641], ["C", 0.8333, 0.1667, 0.1641], ["Si", 1.0, 0.5, 0.2021], ["Si", 0.1667, 0.8333, 0.2021], ["Si", 0.0, 0.0, 0.2021], ["Si", 0.1667, 0.3333, 0.2021], ["Si", 0.3333, 0.6667, 0.2021], ["Si", 0.3333, 0.1667, 0.2021], ["Si", 0.5, 0.5, 0.2021], ["Si", 0.6667, 0.8333, 0.2021], ["Si", 0.5, 1.0, 0.2021], ["Si", 0.6667, 0.3333, 0.2021], ["Si", 0.8333, 0.6667, 0.2021], ["Si", 0.8333, 0.1667, 0.2021], ["C", 0.1667, 0.6667, 0.2147], ["C", 0.3333, 0.0, 0.2147], ["C", 0.1667, 0.1667, 0.2147], ["C", 0.3333, 0.5, 0.2147], ["C", 0.5, 0.8333, 0.2147], ["C", 0.5, 0.3333, 0.2147], ["C", 0.6667, 0.6667, 0.2147], ["C", 0.8333, 0.0, 0.2147], ["C", 0.6667, 0.1667, 0.2147], ["C", 0.8333, 0.5, 0.2147], ["C", 0.0, 0.8333, 0.2147], ["C", 0.0, 0.3333, 0.2147], ["H", 0.1667, 0.6667, 0.2362], ["H", 0.3333, 0.0, 0.2362], ["H", 0.1667, 0.1667, 0.2362], ["H", 0.3333, 0.5, 0.2362], ["H", 0.5, 0.8333, 0.2362], ["H", 0.5, 0.3333, 0.2362], ["H", 0.6667, 0.6667, 0.2362], ["H", 0.8333, 0.0, 0.2362], ["H", 0.6667, 0.1667, 0.2362], ["H", 0.8333, 0.5, 0.2362], ["H", 0.0, 0.8333, 0.2362], ["H", 0.0, 0.3333, 0.2362], ["Ba", 0.1487, 0.1484, 0.9367], ["Ba", 0.8857, 0.1923, 0.6853], ["O", 0.8205, 0.5147, 0.6477], ["O", 0.8885, 0.1852, 0.7883], ["O", 0.3433, 0.6965, 0.9667], ["O", 0.5096, 0.6331, 0.6343], ["O", 0.4889, 0.4915, 0.5833], ["Ba", 0.1738, 0.2351, 0.8082], ["O", 0.7902, 0.64, 0.9688], ["O", 0.6083, 0.7273, 0.8311], ["O", 0.8217, 0.1304, 0.9088], ["O", 0.534, 0.9995, 0.9675], ["O", 0.4874, 0.1525, 0.9023], ["O", 0.1776, 0.8506, 0.5822], ["O", 0.2862, 0.1592, 0.5825], ["O", 0.6618, 0.3396, 0.5853], ["O", 0.8092, 0.2982, 0.8651], ["O", 0.6562, 0.131, 0.6555], ["La", 0.3088, 0.4135, 0.618], ["Ba", 0.4614, 0.8825, 0.6791], ["O", 0.9587, 0.0493, 0.8434], ["Ba", 0.6714, 0.705, 0.8798], ["Ba", 0.3302, 0.6377, 0.8261], ["O", 0.8431, 0.1514, 0.9676], ["O", 0.6683, 0.3735, 0.7987], ["Ba", 0.3924, 0.0784, 0.6163], ["O", 0.0143, 0.5362, 0.9676], ["La", 0.4286, 0.0636, 0.8039], ["O", 0.0686, 0.2035, 0.6378], ["O", 0.9763, 0.7299, 0.8409], ["O", 0.5316, 0.8578, 0.9099], ["O", 0.2042, 0.0438, 0.7793], ["La", 0.5839, 0.5458, 0.7999], ["La", 0.3683, 0.9427, 0.9349], ["La", 0.0881, 0.9393, 0.8669], ["O", 0.7716, 0.3426, 0.7073], ["O", 0.7365, 0.8174, 0.7757], ["O", 0.9634, 0.9644, 0.9667], ["Ba", 0.9408, 0.6232, 0.7047], ["Ba", 0.9653, 0.0247, 0.7471], ["O", 0.353, 0.1633, 0.9643], ["O", 0.0661, 0.9179, 0.6307], ["La", 0.764, 0.958, 0.8151], ["La", 0.6211, 0.0764, 0.8802], ["Ba", 0.8354, 0.3001, 0.6153], ["La", 0.7387, 0.9397, 0.9406], ["La", 0.7954, 0.2615, 0.7494], ["O", 0.1614, 0.8387, 0.9037], ["La", 0.5066, 0.8128, 0.6104], ["La", 0.0738, 0.7069, 0.6173], ["Ba", 0.045, 0.7596, 0.792], ["O", 0.9959, 0.5476, 0.7536], ["La", 0.4167, 0.2903, 0.8705], ["O", 0.5594, 0.0695, 0.7631], ["Ba", 0.158, 0.0601, 0.6722], ["O", 0.8493, 0.14, 0.5822], ["O", 0.1761, 0.85, 0.9668], ["O", 0.0791, 0.413, 0.8367], ["O", 0.6961, 0.8357, 0.5831], ["O", 0.1504, 0.312, 0.5824], ["La", 0.9676, 0.7424, 0.938], ["O", 0.1872, 0.1823, 0.8851], ["La", 0.0119, 0.0531, 0.6016], ["O", 0.734, 0.0183, 0.7246], ["O", 0.4823, 0.5169, 0.9661], ["O", 0.3052, 0.8046, 0.6378], ["Ba", 0.0206, 0.5797, 0.8764], ["O", 0.3067, 0.0768, 0.8428], ["O", 0.3946, 0.0815, 0.6892], ["O", 0.3288, 0.6498, 0.5837], ["O", 0.4626, 0.487, 0.9005], ["O", 0.312, 0.8171, 0.7933], ["O", 0.0376, 0.2999, 0.7296], ["O", 0.0066, 0.5107, 0.5844], ["La", 0.5968, 0.2899, 0.6737], ["O", 0.7086, 0.3243, 0.9688], ["La", 0.0147, 0.2507, 0.8749], ["La", 0.5562, 0.8566, 0.7538], ["O", 0.85, 0.5221, 0.9146], ["O", 0.6265, 0.0658, 0.8299], ["O", 0.1665, 0.3534, 0.965], ["La", 0.1946, 0.5234, 0.7486], ["Ba", 0.5862, 0.3978, 0.9371], ["Ba", 0.2969, 0.9735, 0.7364], ["O", 0.4569, 0.3294, 0.6397], ["O", 0.8543, 0.6798, 0.5843], ["O", 0.0467, 0.8952, 0.7139], ["O", 0.1129, 0.4336, 0.9081], ["La", 0.8997, 0.3508, 0.9383], ["O", 0.3497, 0.745, 0.7258], ["O", 0.3718, 0.5382, 0.78], ["O", 0.8751, 0.8695, 0.9111], ["La", 0.3292, 0.546, 0.9334], ["La", 0.8302, 0.3219, 0.8201], ["La", 0.6705, 0.5512, 0.6167], ["O", 0.5115, 0.0002, 0.583], ["O", 0.4165, 0.4083, 0.8311]]}, "structure_after_r2scan": {"lattice_angstrom": [[9.228, 5.328, 0.0], [-9.228, 5.328, 0.0], [0.0, 0.0, 49.838]], "sites_fractional": [["Si", 0.9998, 0.5014, 0.5515], ["Si", 0.1738, 0.8377, 0.5497], ["Si", 0.9991, 0.9972, 0.5393], ["Si", 0.1622, 0.3333, 0.5496], ["Si", 0.3316, 0.6627, 0.5512], ["Si", 0.3265, 0.1654, 0.5506], ["Si", 0.4962, 0.4961, 0.5503], ["Si", 0.6692, 0.829, 0.5512], ["Si", 0.5034, 0.0018, 0.5507], ["Si", 0.6647, 0.3346, 0.5521], ["Si", 0.8351, 0.6661, 0.5511], ["Si", 0.8357, 0.1645, 0.5501], ["C", 0.1674, 0.667, 0.538], ["C", 0.3369, 0.0038, 0.5374], ["C", 0.164, 0.1674, 0.5359], ["C", 0.3312, 0.4977, 0.5374], ["C", 0.5013, 0.8316, 0.5386], ["C", 0.4966, 0.3303, 0.538], ["C", 0.6667, 0.6634, 0.538], ["C", 0.831, 0.9963, 0.5363], ["C", 0.6695, 0.1686, 0.5384], ["C", 0.8328, 0.4998, 0.5382], ["C", 0.0018, 0.8312, 0.5368], ["C", 0.9982, 0.3343, 0.5374], ["Si", 0.1673, 0.6665, 0.5], ["Si", 0.3351, 0.001, 0.4997], ["Si", 0.1674, 0.1681, 0.498], ["Si", 0.3328, 0.5001, 0.4997], ["Si", 0.4997, 0.8322, 0.5003], ["Si", 0.4999, 0.3324, 0.5001], ["Si", 0.6659, 0.6651, 0.5], ["Si", 0.8315, 0.9993, 0.4982], ["Si", 0.6674, 0.168, 0.5002], ["Si", 0.8325, 0.4993, 0.5002], ["Si", 0.0, 0.8313, 0.4983], ["Si", 0.9994, 0.3345, 0.4997], ["C", 0.1667, 0.5, 0.4868], ["C", 0.3333, 0.8333, 0.4868], ["C", 0.1667, 1.0, 0.4868], ["C", 0.3333, 0.3333, 0.4868], ["C", 0.5, 0.6667, 0.4868], ["C", 0.5, 0.1667, 0.4868], ["C", 0.6667, 0.5, 0.4868], ["C", 0.8333, 0.8333, 0.4868], ["C", 0.6667, 1.0, 0.4868], ["C", 0.8333, 0.3333, 0.4868], ["C", 0.0, 0.6667, 0.4868], ["C", 0.0, 0.1667, 0.4868], ["Si", 0.1667, 0.5, 0.4488], ["Si", 0.3333, 0.8333, 0.4488], ["Si", 0.1667, 1.0, 0.4488], ["Si", 0.3333, 0.3333, 0.4488], ["Si", 0.5, 0.6667, 0.4488], ["Si", 0.5, 0.1667, 0.4488], ["Si", 0.6667, 0.5, 0.4488], ["Si", 0.8333, 0.8333, 0.4488], ["Si", 0.6667, 1.0, 0.4488], ["Si", 0.8333, 0.3333, 0.4488], ["Si", 0.0, 0.6667, 0.4488], ["Si", 0.0, 0.1667, 0.4488], ["C", 0.1667, 0.6667, 0.4362], ["C", 0.3333, 0.0, 0.4362], ["C", 0.1667, 0.1667, 0.4362], ["C", 0.3333, 0.5, 0.4362], ["C", 0.5, 0.8333, 0.4362], ["C", 0.5, 0.3333, 0.4362], ["C", 0.6667, 0.6667, 0.4362], ["C", 0.8333, 0.0, 0.4362], ["C", 0.6667, 0.1667, 0.4362], ["C", 0.8333, 0.5, 0.4362], ["C", 0.0, 0.8333, 0.4362], ["C", 0.0, 0.3333, 0.4362], ["Si", 0.1667, 0.6667, 0.3983], ["Si", 0.3333, 0.0, 0.3983], ["Si", 0.1667, 0.1667, 0.3983], ["Si", 0.3333, 0.5, 0.3983], ["Si", 0.5, 0.8333, 0.3983], ["Si", 0.5, 0.3333, 0.3983], ["Si", 0.6667, 0.6667, 0.3983], ["Si", 0.8333, 0.0, 0.3983], ["Si", 0.6667, 0.1667, 0.3983], ["Si", 0.8333, 0.5, 0.3983], ["Si", 0.0, 0.8333, 0.3983], ["Si", 0.0, 0.3333, 0.3983], ["C", 1.0, 0.5, 0.3858], ["C", 0.1667, 0.8333, 0.3858], ["C", 0.0, 0.0, 0.3858], ["C", 0.1667, 0.3333, 0.3858], ["C", 0.3333, 0.6667, 0.3858], ["C", 0.3333, 0.1667, 0.3858], ["C", 0.5, 0.5, 0.3858], ["C", 0.6667, 0.8333, 0.3858], ["C", 0.5, 1.0, 0.3858], ["C", 0.6667, 0.3333, 0.3858], ["C", 0.8333, 0.6667, 0.3858], ["C", 0.8333, 0.1667, 0.3858], ["Si", 1.0, 0.5, 0.3478], ["Si", 0.1667, 0.8333, 0.3478], ["Si", 0.0, 0.0, 0.3478], ["Si", 0.1667, 0.3333, 0.3478], ["Si", 0.3333, 0.6667, 0.3478], ["Si", 0.3333, 0.1667, 0.3478], ["Si", 0.5, 0.5, 0.3478], ["Si", 0.6667, 0.8333, 0.3478], ["Si", 0.5, 1.0, 0.3478], ["Si", 0.6667, 0.3333, 0.3478], ["Si", 0.8333, 0.6667, 0.3478], ["Si", 0.8333, 0.1667, 0.3478], ["C", 0.1667, 0.6667, 0.3351], ["C", 0.3333, 0.0, 0.3351], ["C", 0.1667, 0.1667, 0.3351], ["C", 0.3333, 0.5, 0.3351], ["C", 0.5, 0.8333, 0.3351], ["C", 0.5, 0.3333, 0.3351], ["C", 0.6667, 0.6667, 0.3351], ["C", 0.8333, 0.0, 0.3351], ["C", 0.6667, 0.1667, 0.3351], ["C", 0.8333, 0.5, 0.3351], ["C", 0.0, 0.8333, 0.3351], ["C", 0.0, 0.3333, 0.3351], ["H", 0.1667, 0.6667, 0.3137], ["H", 0.3333, 0.0, 0.3137], ["H", 0.1667, 0.1667, 0.3137], ["H", 0.3333, 0.5, 0.3137], ["H", 0.5, 0.8333, 0.3137], ["H", 0.5, 0.3333, 0.3137], ["H", 0.6667, 0.6667, 0.3137], ["H", 0.8333, 0.0, 0.3137], ["H", 0.6667, 0.1667, 0.3137], ["H", 0.8333, 0.5, 0.3137], ["H", 0.0, 0.8333, 0.3137], ["H", 0.0, 0.3333, 0.3137], ["Si", 0.0033, 0.5093, 1.0], ["Si", 0.1681, 0.8362, 0.9993], ["Si", 0.9925, 0.9909, 0.9988], ["Si", 0.165, 0.3371, 0.998], ["Si", 0.3322, 0.6712, 0.9992], ["Si", 0.3382, 0.1663, 0.997], ["Si", 0.4939, 0.5033, 0.9983], ["Si", 0.6651, 0.8321, 0.009], ["Si", 0.5084, 0.0033, 0.9994], ["Si", 0.6742, 0.3332, 0.9998], ["Si", 0.8252, 0.6599, 0.0006], ["Si", 0.8344, 0.1682, 0.0002], ["C", 0.1694, 0.672, 0.0129], ["C", 0.3378, 0.0019, 0.0115], ["C", 0.1653, 0.165, 0.0095], ["C", 0.3298, 0.5017, 0.012], ["C", 0.499, 0.8339, 0.0133], ["C", 0.5023, 0.3365, 0.0103], ["C", 0.6618, 0.6641, 0.0136], ["C", 0.8336, 0.0006, 0.0133], ["C", 0.669, 0.1664, 0.0134], ["C", 0.8342, 0.5007, 0.0135], ["C", 0.9973, 0.8297, 0.0121], ["C", 0.0003, 0.3366, 0.0118], ["Si", 0.1669, 0.6673, 0.0503], ["Si", 0.3345, 0.0009, 0.0497], ["Si", 0.1669, 0.1662, 0.049], ["Si", 0.3318, 0.4997, 0.0499], ["Si", 0.4987, 0.8332, 0.0515], ["Si", 0.4998, 0.3336, 0.0492], ["Si", 0.6654, 0.665, 0.0516], ["Si", 0.8341, 0.0009, 0.0515], ["Si", 0.6669, 0.167, 0.0506], ["Si", 0.834, 0.5, 0.0506], ["Si", 0.0002, 0.8325, 0.0501], ["Si", 0.0001, 0.3345, 0.0499], ["C", 0.1667, 0.5, 0.063], ["C", 0.3333, 0.8333, 0.063], ["C", 0.1667, 1.0, 0.063], ["C", 0.3333, 0.3333, 0.063], ["C", 0.5, 0.6667, 0.063], ["C", 0.5, 0.1667, 0.063], ["C", 0.6667, 0.5, 0.063], ["C", 0.8333, 0.8333, 0.063], ["C", 0.6667, 1.0, 0.063], ["C", 0.8333, 0.3333, 0.063], ["C", 0.0, 0.6667, 0.063], ["C", 0.0, 0.1667, 0.063], ["Si", 0.1667, 0.5, 0.101], ["Si", 0.3333, 0.8333, 0.101], ["Si", 0.1667, 1.0, 0.101], ["Si", 0.3333, 0.3333, 0.101], ["Si", 0.5, 0.6667, 0.101], ["Si", 0.5, 0.1667, 0.101], ["Si", 0.6667, 0.5, 0.101], ["Si", 0.8333, 0.8333, 0.101], ["Si", 0.6667, 1.0, 0.101], ["Si", 0.8333, 0.3333, 0.101], ["Si", 0.0, 0.6667, 0.101], ["Si", 0.0, 0.1667, 0.101], ["C", 0.1667, 0.6667, 0.1137], ["C", 0.3333, 0.0, 0.1137], ["C", 0.1667, 0.1667, 0.1137], ["C", 0.3333, 0.5, 0.1137], ["C", 0.5, 0.8333, 0.1137], ["C", 0.5, 0.3333, 0.1137], ["C", 0.6667, 0.6667, 0.1137], ["C", 0.8333, 0.0, 0.1137], ["C", 0.6667, 0.1667, 0.1137], ["C", 0.8333, 0.5, 0.1137], ["C", 0.0, 0.8333, 0.1137], ["C", 0.0, 0.3333, 0.1137], ["Si", 0.1667, 0.6667, 0.1516], ["Si", 0.3333, 0.0, 0.1516], ["Si", 0.1667, 0.1667, 0.1516], ["Si", 0.3333, 0.5, 0.1516], ["Si", 0.5, 0.8333, 0.1516], ["Si", 0.5, 0.3333, 0.1516], ["Si", 0.6667, 0.6667, 0.1516], ["Si", 0.8333, 0.0, 0.1516], ["Si", 0.6667, 0.1667, 0.1516], ["Si", 0.8333, 0.5, 0.1516], ["Si", 0.0, 0.8333, 0.1516], ["Si", 0.0, 0.3333, 0.1516], ["C", 1.0, 0.5, 0.1641], ["C", 0.1667, 0.8333, 0.1641], ["C", 0.0, 0.0, 0.1641], ["C", 0.1667, 0.3333, 0.1641], ["C", 0.3333, 0.6667, 0.1641], ["C", 0.3333, 0.1667, 0.1641], ["C", 0.5, 0.5, 0.1641], ["C", 0.6667, 0.8333, 0.1641], ["C", 0.5, 1.0, 0.1641], ["C", 0.6667, 0.3333, 0.1641], ["C", 0.8333, 0.6667, 0.1641], ["C", 0.8333, 0.1667, 0.1641], ["Si", 1.0, 0.5, 0.2021], ["Si", 0.1667, 0.8333, 0.2021], ["Si", 0.0, 0.0, 0.2021], ["Si", 0.1667, 0.3333, 0.2021], ["Si", 0.3333, 0.6667, 0.2021], ["Si", 0.3333, 0.1667, 0.2021], ["Si", 0.5, 0.5, 0.2021], ["Si", 0.6667, 0.8333, 0.2021], ["Si", 0.5, 1.0, 0.2021], ["Si", 0.6667, 0.3333, 0.2021], ["Si", 0.8333, 0.6667, 0.2021], ["Si", 0.8333, 0.1667, 0.2021], ["C", 0.1667, 0.6667, 0.2147], ["C", 0.3333, 0.0, 0.2147], ["C", 0.1667, 0.1667, 0.2147], ["C", 0.3333, 0.5, 0.2147], ["C", 0.5, 0.8333, 0.2147], ["C", 0.5, 0.3333, 0.2147], ["C", 0.6667, 0.6667, 0.2147], ["C", 0.8333, 0.0, 0.2147], ["C", 0.6667, 0.1667, 0.2147], ["C", 0.8333, 0.5, 0.2147], ["C", 0.0, 0.8333, 0.2147], ["C", 0.0, 0.3333, 0.2147], ["H", 0.1667, 0.6667, 0.2362], ["H", 0.3333, 0.0, 0.2362], ["H", 0.1667, 0.1667, 0.2362], ["H", 0.3333, 0.5, 0.2362], ["H", 0.5, 0.8333, 0.2362], ["H", 0.5, 0.3333, 0.2362], ["H", 0.6667, 0.6667, 0.2362], ["H", 0.8333, 0.0, 0.2362], ["H", 0.6667, 0.1667, 0.2362], ["H", 0.8333, 0.5, 0.2362], ["H", 0.0, 0.8333, 0.2362], ["H", 0.0, 0.3333, 0.2362], ["Ba", 0.1415, 0.143, 0.9363], ["Ba", 0.8596, 0.1737, 0.6831], ["O", 0.8411, 0.5343, 0.645], ["O", 0.8476, 0.1528, 0.7868], ["O", 0.343, 0.6971, 0.9668], ["O", 0.5122, 0.6377, 0.634], ["O", 0.488, 0.4913, 0.583], ["Ba", 0.1354, 0.2058, 0.8073], ["O", 0.7867, 0.6385, 0.9691], ["O", 0.5816, 0.7099, 0.8313], ["O", 0.8077, 0.1325, 0.9085], ["O", 0.5318, 0.9961, 0.9671], ["O", 0.4691, 0.1496, 0.9007], ["O", 0.1796, 0.8543, 0.5818], ["O", 0.2852, 0.16, 0.5822], ["O", 0.6611, 0.3426, 0.5849], ["O", 0.7912, 0.2964, 0.8621], ["O", 0.6323, 0.1204, 0.6549], ["La", 0.309, 0.4229, 0.6171], ["Ba", 0.4397, 0.874, 0.6814], ["O", 0.9251, 0.036, 0.8445], ["Ba", 0.6465, 0.7134, 0.8809], ["Ba", 0.3022, 0.6196, 0.8258], ["O", 0.8411, 0.1539, 0.9677], ["O", 0.6101, 0.3403, 0.8032], ["Ba", 0.3808, 0.0736, 0.6166], ["O", 0.0132, 0.5329, 0.9677], ["La", 0.4203, 0.0718, 0.8041], ["O", 0.0575, 0.2059, 0.6374], ["O", 0.9683, 0.7299, 0.8403], ["O", 0.5229, 0.8587, 0.9096], ["O", 0.143, 0.0127, 0.7762], ["La", 0.5485, 0.5341, 0.7988], ["La", 0.3601, 0.9408, 0.9349], ["La", 0.0676, 0.9357, 0.8674], ["O", 0.7697, 0.3491, 0.7044], ["O", 0.6797, 0.7888, 0.7754], ["O", 0.9555, 0.9622, 0.9667], ["Ba", 0.9466, 0.6234, 0.6916], ["Ba", 0.9029, 0.975, 0.7442], ["O", 0.3478, 0.1602, 0.9641], ["O", 0.0662, 0.9251, 0.6302], ["La", 0.733, 0.9401, 0.8147], ["La", 0.6079, 0.0807, 0.8789], ["Ba", 0.8244, 0.2963, 0.6147], ["La", 0.7312, 0.948, 0.9399], ["La", 0.7619, 0.2313, 0.7466], ["O", 0.1483, 0.8382, 0.9036], ["La", 0.5045, 0.8204, 0.6111], ["La", 0.0683, 0.7048, 0.6154], ["Ba", 0.0373, 0.7463, 0.7928], ["O", 0.9575, 0.4817, 0.7672], ["La", 0.3965, 0.2917, 0.8681], ["O", 0.5215, 0.0677, 0.7614], ["Ba", 0.139, 0.0627, 0.6716], ["O", 0.8482, 0.1421, 0.582], ["O", 0.1691, 0.8477, 0.9665], ["O", 0.0547, 0.3997, 0.8346], ["O", 0.6896, 0.8345, 0.5836], ["O", 0.1511, 0.3156, 0.5821], ["La", 0.9578, 0.7434, 0.9378], ["O", 0.1703, 0.1802, 0.8842], ["La", 0.0148, 0.0627, 0.6008], ["O", 0.6828, 0.9954, 0.7226], ["O", 0.4827, 0.5201, 0.966], ["O", 0.2917, 0.7919, 0.6391], ["Ba", 0.9968, 0.5714, 0.8755], ["O", 0.2753, 0.0779, 0.8399], ["O", 0.3756, 0.0836, 0.6897], ["O", 0.3308, 0.6516, 0.5841], ["O", 0.447, 0.4824, 0.9], ["O", 0.3135, 0.8178, 0.7916], ["O", 0.9983, 0.2662, 0.7281], ["O", 0.0018, 0.5061, 0.5842], ["La", 0.5763, 0.2804, 0.6739], ["O", 0.7004, 0.3245, 0.9682], ["La", 0.997, 0.2482, 0.874], ["La", 0.4916, 0.8316, 0.7569], ["O", 0.8387, 0.5212, 0.9148], ["O", 0.5994, 0.0519, 0.8294], ["O", 0.1647, 0.3492, 0.9649], ["La", 0.1512, 0.4902, 0.7484], ["Ba", 0.5746, 0.3927, 0.936], ["Ba", 0.2595, 0.9669, 0.7356], ["O", 0.4583, 0.3358, 0.6391], ["O", 0.8545, 0.682, 0.5836], ["O", 0.0112, 0.8712, 0.7093], ["O", 0.0992, 0.4323, 0.9074], ["La", 0.8924, 0.3533, 0.9386], ["O", 0.2907, 0.7226, 0.7263], ["O", 0.3464, 0.5369, 0.777], ["O", 0.8647, 0.8704, 0.9106], ["La", 0.3165, 0.5407, 0.934], ["La", 0.8159, 0.3175, 0.8161], ["La", 0.6698, 0.5561, 0.6153], ["O", 0.5092, 0.0037, 0.5833], ["O", 0.3707, 0.403, 0.8295]]}, "definitions": "The barrier for holes is the channel's valence edge less the insulator's, and that for electrons is the insulator's conduction edge less the channel's. By our own rule, the glass's valence edge passes over one filled level for every 20 anions, which in oxides usually puts it 0.2 to 0.7 eV under the highest, and with nitrogen can put it further. Its conduction edge passes over up to as many empty levels that are spread over fewer than ten atoms.", "notes_on_the_results": {"known_limit": "Against 12 measured cases on GaN and SiC, ten of this method's conduction edges were within about 0.8 eV, as often high as low. MgO's was about 3 eV too low, and that of an oxide of Al and Ti 1.5 eV too high. So a change in the barrier for electrons between insulators was no better than predicting none. "}, "run_times": ["r²SCAN and HSE06 on the channel's crystal (8 atoms): 8 s on 16 vCPUs (Intel Xeon).", "melt, quench and vibrations of the glass with PET-MAD, 6 runs (92 atoms): 1,150 to 1,596 s each on 4 vCPUs (AMD EPYC).", "r²SCAN relaxation of the glass in the DFT code, 6 runs (92 atoms): 134 to 683 s each on 16 vCPUs (AMD EPYC, Intel Xeon).", "levels of the glass in the DFT code, once with HSE06 and twice with dielectric-dependent PBE0, 6 runs (92 atoms): 277 to 799 s each on 16 vCPUs (AMD EPYC, Intel Xeon).", "melt and quench of the insulator on the channel with PET-MAD, 10 runs (265 atoms): 785 to 1,496 s each on 16 vCPUs (AMD EPYC, Intel Xeon).", "r²SCAN relaxation of the stack in the DFT code, 10 runs (361 atoms): 229 to 478 s each on 16 vCPUs (AMD EPYC, Intel Xeon)."]}